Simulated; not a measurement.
{"film": "amorphous In–Si oxide (In:Si = 5:1)", "defect": "a proton", "series": "Protons in whole cells of amorphous oxides, from film to film", "method": "Plane-wave PAW DFT in our DFT code, at the one k-point (¼, ¼, ¼) and at the film's own fixed lattice. r²SCAN found the structures, with the middle of a smooth cutoff at 330 eV in the searches and then at 540 eV. HSE06, DD-PBE0 and HISS are single points at those structures, at 510 eV. DD-PBE0 has 1/ε∞ = 0.274 of exact exchange, by the film's calculated ε∞, and HISS is a double range-separated hybrid. An even number of electrons was relaxed without spin, and then tested for a lower magnetic state in r²SCAN, but not in the hybrids. \"HSE06, relaxed\" has each structure converged again in HSE06. The search alone was at the k-point (½, ½, ½). A site is named by the metals about its O in the perfect film. The proton was relaxed from three starts on every O, and from more on the lower ones, with no anneal of the film. The hydride was relaxed in holes throughout the cell, and again about the lowest. A minimum or a hop wasn't kept if its atoms that move over 0.5 Å are 20 or more, and form a chain across the cell, and so join their own images. A glass can relax for good when it's disturbed. So at low or limiting minima the defect was undone and the film relaxed, and any gain of over 0.05 eV was added back there, and at each minimum that is nearer to that film than to the first. That test can miss a gain, so a low site may still owe some of its depth to one. It can also find a gain that a form hadn't taken, which puts that form too high. At −1, H was also searched throughout the cell as a hydroxyl beside two electrons that metals trap, mostly by drawing two metals together as the O between them made way, or by making room for a lone pair on any Sn, Sb or Ge. That search was at (¼, ¼, ¼), and passed over any form whose undoing left the glass itself lower. Each such form has its own correction for images. It had no hops, so how fast it arises is unknown. Hops between those minima were then tried in rounds, the likeliest to carry the flow first, by nudged elastic bands or from guessed saddles, and each saddle was converged and relaxed down both sides. It gets the lesser of their gains, and lies no lower than either. A converged elastic band also joins its own ends, at its top, and a low one that failed to was run longer, with twice the images. A band can step over a narrow saddle or a gain, or pass through a minimum or a hop that spans the cell, and so may join its ends too low. The search paired only minima whose O lie within 3.5 Å in the perfect film, and tried at most two hops between two O. But the film can shift two O together, so a last stage also allowed pairs whose O lie further apart, and any hop that was guessed to be low. It tried those that were likely to lower the way across, in up to six rounds. The long-range barrier is the top of the lowest way that was found from a site to its own periodic image, over the cell's lowest site, without the zero-point energy. The diffusivity D is that of one defect in equilibrium on the whole periodic network, as the mean of three axes. The search aims at the lowest way in any direction, so D is often that of one channel, which repeats from cell to cell. Rates are from harmonic transition-state theory with quantum modes and no thermal expansion, times Skodje and Truhlar's tunnelling factor for a parabolic barrier. A prefactor is one saddle's rate divided by exp(−barrier/kT), so it includes the zero-point energy, which the barrier leaves out. Every method's rate has r²SCAN's prefactor, in which any other mode within 15 cm⁻¹ of zero counts as 15. The modes are the whole cell's, at the search's settings. A site's share of the time includes its vibrations' free energy, and a rate from the lowest site counts only for that site's share. Only the sites and saddles that matter most were converged at 540 eV, and have their own hybrids and modes. The rest keep the search's energies, moved as those moved on average, though a hybrid can reorder them by a few tenths of an eV. A step's free energy is never taken as lower than that of either end. Where unconverged minima more than halved D in that way, the weightiest were converged too. A missed hop would make D too low, and a missed deeper site too high. A real film also has rarer and deeper sites than one cell, and other defects that trap, so fewer defects should move more slowly there. A formation energy has the Fermi level at the same method's conduction edge, with the atoms at rest, counts O from ½O₂ and H from ½H₂, and has Kumagai and Oba's correction for a charge's images, as the mean over the cell's converged structures at that charge. The level is the Fermi level at which the lowest forms that were found at the two charges tie, wherever they lie in the cell. It's counted from that edge, so one in the gap is negative. D at the edge is for the Fermi level at the conduction edge, if the proton freely becomes the cell's lowest hydride or, where that was searched, its lowest hydroxyl beside two trapped electrons, which are assumed not to move. It counts H's own three modes in each. A hydride can in fact hop, which may raise it by several decades where the (+1/−1) level is in the gap, while a lower form at −1 would lower it. A metal counts as bonded to O and to H within 2.65 and 2.45 Å for In and 2.15 and 1.95 Å for Si. A bond to O is broken or made if it passes that by 0.15 Å on both sides.", "film's_making": "The film is modelled by 6 cubic and periodic cells of 155 atoms, with no surface and no hydrogen of their own. They're fully oxidised (In at +3, Si at +4), so no cation dopes them, and they have no carriers. A learned potential cooled each from a melt, at 30 K/ps from 1,900 to 700 K, at no pressure. Its cations began mixed at random, and cells so small can't show whether they would separate. r²SCAN relaxed the cells to zero pressure, though a cube keeps a shear stress, mostly of 1 to 2 GPa, and aged them: it put a vacancy (neutral, and +2) or a proton at each O, or a hydride beside each metal atom, relaxed, undid that and relaxed again, and kept forms that were over 0.04 eV lower with no O–O or metal–metal bond. A wider search can still find lower ones. A sputtered or ALD film isn't made so, and its structure may differ.", "known_errors": "The following tests are of the same methods in amorphous In–Ga–Zn oxides, and not in this film. In six cells of different compositions, r²SCAN's search went on with more starts at every O and about 70% more hops, but within its limits on which minima it pairs. That moved the barrier by at most 0.04 eV (3%), and D at 300 °C by at most 0.4 of a decade. An anneal by a learned potential, of 32 ps at up to 900 K, then led to a deeper site in two, by 0.12 and 0.18 eV (9 and 15% of the barrier, and about a decade in D), or in all six, by up to 0.5, if changes that span the cell count. In 14 cells the lowest site and the two weightiest saddles were converged again in a cell eight times as large, in r²SCAN at the lower cutoff and with no new search. The heights of 27 saddles moved by 0.12 eV (root mean square; 9% of the mean barrier), and by up to 0.3, while 1 didn't converge. None of those cells was of lowered density. Some of a site's depth in a hybrid may be a gain of the film's that r²SCAN lacks. The remaining tests were of single hops in such films. At the full cutoff and with opposite finite differences, 12 hops' r²SCAN prefactors moved by 0.08 of a decade (root mean square; 20%), but the harmonic approximation itself wasn't tested. At the same structures, 31 r²SCAN barriers differed in VASP by 0.05 eV (root mean square; 6%). Against the RPA at the same structures, 36 barriers of defects with H were on average 12% lower in r²SCAN, and 7 to 8% in HSE06 and DD-PBE0, while HISS's scattered by 12%. For 24 of bare vacancies, the root mean square difference was 5% in HSE06 and DD-PBE0, 10% in r²SCAN and 14% in HISS.", "lab_check": "Nothing that this method gives for defects in this film has been checked against measurements. Against six measured amorphous oxides with Sn or Mg, HSE06's gaps were on average 31% too narrow, and HISS's and DD-PBE0's 12 and 15% off (root mean squares). What follows is of the same method in oxides of In, Ga and Zn alone. For H⁺ in crystalline In₂O₃, HSE06's diffusivity at 450 °C was 6 times the measured one, within our bar of 30 times, but its activation energy was 44% (0.21 eV) too high, which misses our bar of 25%. In amorphous InGaZnO₄, HSE06's diffusivity (a geometric mean of eight cells) was off from four measured ones by a factor of 12 (from the logarithms' root mean square), within the bar of 30, being about 12 times too low at 100 °C and 19 times too high at 400. Its activation energy was 54% (0.44 eV) over the slope through those four, which misses the bar of 25%, and the other methods' were 46 to 68% over. The search was widened after the first comparison, in which HSE06 had a factor of 14 and 61%. The four are from one study, by way of a later paper's figure, of films rich in H whose ratio we took to be 1:1:1, and don't lie on one line: deuterium's slope up to 200 °C is 0.89 eV, and H's from 300 °C is 1.29. In crystalline ZnO, where we set no bar as measured slopes disagree, HSE06's diffusivity at 300 °C was about 85 times two measured ones, which traps may lower. Models of films' anneals and transistors' drift that were built on like calculations have missed their tests against measurements.", "cell": {"name": "cell 2", "atoms": "In50 Si10 O95", "side_Å": 12.71, "film's_density_g/cm³": 6.14, "defects_per_cm³": "5e+20"}, "search": "426 relaxations and 360 tried hops gave 269 minima and 259 saddles that were kept. Of those, 7 sites and 6 tops were converged at 540 eV and kept, which in r²SCAN at 300 °C have 96% of the defect's time and 92% of the resistance. The main ones are given.", "lowest_sites": [{"site": "O 99 (In3)", "hydrogen": [{"nearest_O_Å": 0.982, "next_O_Å": 1.71, "between_those_O_Å": 2.63, "nearest_O's_metals": "In at 2.08 Å (5 O), In at 2.14 Å (6 O)", "Bader_charge_e": 0.64}], "film's_change": {"furthest_move": "In by 1.43 Å", "move_over_0.5_Å": "1 In and 5 O", "bonds_broken": "5 In–O", "bonds_made": "5 In–O"}, "over_the_lowest_eV": {"r²SCAN": 0.0, "HSE06": 0.0, "DD-PBE0": 0.0, "HISS": 0.0, "HSE06, relaxed": 0.0}, "share_of_the_defect's_time_in_r²SCAN": {"100 °C": "66%", "400 °C": "28%"}}, {"site": "O 99 (In3)", "hydrogen": [{"nearest_O_Å": 0.994, "next_O_Å": 1.69, "between_those_O_Å": 2.63, "nearest_O's_metals": "In at 2.16 Å (5 O), In at 2.28 Å (5 O), In at 2.31 Å (6 O)", "Bader_charge_e": 0.64}], "film's_change": {"furthest_move": "O by 0.76 Å", "move_over_0.5_Å": "3 O and 1 In", "bonds_broken": "3 In–O", "bonds_made": "3 In–O"}, "over_the_lowest_eV": {"r²SCAN": 0.11, "HSE06": 0.27, "DD-PBE0": 0.29, "HISS": 0.39, "HSE06, relaxed": 0.23}, "share_of_the_defect's_time_in_r²SCAN": {"100 °C": "19%", "400 °C": "26%"}, "notes": ["Converging it again in HSE06 moved an atom by 0.7 Å, to the same structure as another site, so the two count once in relaxed HSE06."]}, {"site": "O 99 (In3)", "hydrogen": [{"nearest_O_Å": 0.994, "next_O_Å": 1.68, "between_those_O_Å": 2.61, "nearest_O's_metals": "In at 2.16 Å (5 O), In at 2.30 Å (6 O), In at 2.33 Å (5 O)", "Bader_charge_e": 0.64}], "film's_change": {"furthest_move": "O by 0.73 Å", "move_over_0.5_Å": "3 O and 1 In", "bonds_broken": "3 In–O", "bonds_made": "3 In–O"}, "over_the_lowest_eV": {"r²SCAN": 0.14, "HSE06": 0.22, "DD-PBE0": 0.24, "HISS": 0.3, "HSE06, relaxed": 0.23}, "share_of_the_defect's_time_in_r²SCAN": {"100 °C": "12%", "400 °C": "28%"}}], "lowest_way_across_in_r²SCAN": {"steps": 22, "sites": "O 84 (In4), O 70 (In2Si), O 60 (In3), O 112 (In3), O 150 (In4), O 94 (In3), O 149 (In4), O 84 (In4)"}, "limiting_steps": [{"step": "the proton turns on its O", "top": "a saddle", "sites": ["In4"], "H_moves_Å": 2.31, "film's_change": {"furthest_move": "O by 0.47 Å"}, "hydrogen": [{"nearest_O_Å": 0.955, "next_O_Å": 2.01, "between_those_O_Å": 2.7, "nearest_O's_metals": "In at 2.06 Å (6 O), In at 2.07 Å (6 O)", "Bader_charge_e": 0.57}], "atoms_within_3.5_Å_of_the_moving_H_xyz": "H 0.00 0.00 0.00; O 0.06 -0.70 0.64; O 1.47 0.81 -1.10; O -1.24 1.07 -1.43; In 0.14 2.31 -0.36; In 0.02 -0.41 -2.34; In -0.55 -0.26 2.57; O 0.30 2.01 1.72; In -0.49 -2.63 0.17; O 0.56 -2.28 -1.72; Si 2.97 0.93 -0.43; O 1.57 -0.01 2.94; O -3.24 0.29 0.85; O -1.61 -2.12 2.16", "imaginary_wavenumber_cm⁻¹": 732, "over_the_lowest_site_eV": {"r²SCAN": 1.18, "HSE06": 1.21, "DD-PBE0": 1.22, "HISS": 1.26, "HSE06, relaxed": 1.2}, "prefactor_from_r²SCAN's_lowest_site_THz": {"100 °C": 31.0, "200 °C": 29.0, "300 °C": 29.0, "400 °C": 29.0}, "share_of_the_network's_resistance_in_r²SCAN": {"100 °C": "57%", "400 °C": "32%"}, "sets_the_barrier_in": ["r²SCAN"]}, {"step": "the proton moves to another O, with its O–H bond whole at the top", "top": "a saddle", "sites": ["In3", "In2Si"], "H_moves_Å": 2.62, "film's_change": {"furthest_move": "O by 0.98 Å", "move_over_0.5_Å": "2 O and 1 In", "bonds_broken": "1 In–O", "bonds_made": "1 In–O"}, "hydrogen": [{"nearest_O_Å": 0.972, "next_O_Å": 2.55, "between_those_O_Å": 3.02, "nearest_O's_metals": "Si at 1.72 Å (4 O), In at 2.17 Å (5 O)", "Bader_charge_e": 0.6}], "atoms_within_3.5_Å_of_the_moving_H_xyz": "H 0.00 0.00 0.00; O 0.04 0.56 0.80; Si -0.05 2.18 0.21; In 0.18 -0.96 2.34; O 2.33 -0.27 -1.00; O -2.19 -1.00 -0.94; O 1.23 2.23 -0.76; O -1.45 2.21 -0.58; O -0.30 -0.21 -2.91; O 1.37 -2.32 1.19; In -0.73 -2.10 -2.07; In 1.49 0.93 -2.68; In 3.07 0.80 0.80; O -1.71 -1.88 2.11; In -2.96 0.79 -1.55; O -0.73 -3.39 -0.42", "imaginary_wavenumber_cm⁻¹": 409, "over_the_lowest_site_eV": {"r²SCAN": 1.16, "HSE06": 1.32, "DD-PBE0": 1.34, "HISS": 1.49, "HSE06, relaxed": 1.31}, "prefactor_from_r²SCAN's_lowest_site_THz": {"100 °C": 33.0, "200 °C": 29.0, "300 °C": 28.0, "400 °C": 27.0}, "share_of_the_network's_resistance_in_r²SCAN": {"100 °C": "35%", "400 °C": "32%"}, "sets_the_barrier_in": ["HSE06", "DD-PBE0", "HISS", "HSE06, relaxed"]}, {"step": "the proton turns on its O", "top": "a saddle", "sites": ["In4"], "H_moves_Å": 1.72, "film's_change": {"furthest_move": "In by 0.80 Å", "move_over_0.5_Å": "2 In and 1 O", "bonds_broken": "2 In–O", "bonds_made": "5 In–O"}, "hydrogen": [{"nearest_O_Å": 0.978, "next_O_Å": 1.93, "between_those_O_Å": 2.65, "nearest_O's_metals": "In at 2.17 Å (5 O), In at 2.30 Å (5 O)", "Bader_charge_e": 0.57}], "atoms_within_3.5_Å_of_the_moving_H_xyz": "H 0.00 0.00 0.00; O -0.06 0.88 -0.41; O 1.11 -0.56 1.48; In 1.40 1.62 1.01; In -2.29 0.99 0.14; In 2.10 -0.69 -1.31; O -0.15 -1.83 -2.01; O -1.88 0.11 2.00; O -2.68 -0.43 -1.29; O 3.02 0.70 0.01; In 0.97 -2.65 1.29; O -1.18 -2.94 0.81; In -1.98 -2.40 -1.09; O 2.21 -2.50 -0.47; O 1.57 0.32 -3.02", "imaginary_wavenumber_cm⁻¹": 83, "over_the_lowest_site_eV": {"r²SCAN": 1.05, "HSE06": 1.09, "DD-PBE0": 1.1, "HISS": 1.13, "HSE06, relaxed": 1.06}, "prefactor_from_r²SCAN's_lowest_site_THz": {"100 °C": 11.0, "200 °C": 11.0, "300 °C": 12.0, "400 °C": 12.0}, "share_of_the_network's_resistance_in_r²SCAN": {"100 °C": "4%", "400 °C": "11%"}}], "long-range_barrier_eV": {"r²SCAN": 1.18, "HSE06": 1.31, "DD-PBE0": 1.34, "HISS": 1.49, "HSE06, relaxed": 1.31}, "its_range_across_methods": {"eV": 0.31, "percent_of_their_mean": 23}, "that_barrier_plus_the_lowest_site's_formation_energy_eV": {"r²SCAN": -0.3, "HSE06": -0.18, "DD-PBE0": 0.21, "HISS": 0.19, "HSE06, relaxed": -0.14}, "level_(+1/−1)_between_the_lowest_forms,_with_H⁻_alone_at_−1,_from_the_conduction_edge_eV": {"r²SCAN": 1.03, "HSE06": 0.99, "DD-PBE0": 0.61, "HISS": 0.71, "HSE06, relaxed": 0.93}, "that_level_with_the_lower_of_H⁻_and_a_hydroxyl_beside_two_trapped_electrons_eV": {"r²SCAN": 0.66, "HSE06": 0.54, "DD-PBE0": 0.17, "HISS": 0.32, "HSE06, relaxed": 0.5}, "methods_agree_on_that_one's_sign": true, "diffusivity": {"100 °C": {"log10_of_D_in_cm²/s": {"r²SCAN": -17.1, "HSE06": -18.5, "DD-PBE0": -18.9, "HISS": -20.8, "HSE06, relaxed": -18.4}, "range_in_decades": 3.7, "log10_of_D_at_the_edge": "the same", "proton's_over_deuteron's_in_r²SCAN": 1.4}, "200 °C": {"log10_of_D_in_cm²/s": {"r²SCAN": -13.9, "HSE06": -14.9, "DD-PBE0": -15.2, "HISS": -16.6, "HSE06, relaxed": -14.8}, "range_in_decades": 2.7, "log10_of_D_at_the_edge": "the same", "proton's_over_deuteron's_in_r²SCAN": 1.3}, "300 °C": {"log10_of_D_in_cm²/s": {"r²SCAN": -11.9, "HSE06": -12.5, "DD-PBE0": -12.7, "HISS": -13.9, "HSE06, relaxed": -12.4}, "range_in_decades": 1.9, "log10_of_D_at_the_edge": "the same", "proton's_over_deuteron's_in_r²SCAN": 1.3}, "400 °C": {"log10_of_D_in_cm²/s": {"r²SCAN": -10.6, "HSE06": -10.9, "DD-PBE0": -11.1, "HISS": -12.0, "HSE06, relaxed": -10.8}, "range_in_decades": 1.4, "log10_of_D_at_the_edge": "the same", "proton's_over_deuteron's_in_r²SCAN": 1.2}}, "Arrhenius_fit_of_D": {"activation_energy_eV": {"r²SCAN": 1.09, "HSE06": 1.27, "DD-PBE0": 1.3, "HISS": 1.47, "HSE06, relaxed": 1.26}, "log10_of_D0_in_cm²/s": {"r²SCAN": -2.4, "HSE06": -1.4, "DD-PBE0": -1.3, "HISS": -1.0, "HSE06, relaxed": -1.4}}, "notes": ["The defect was undone at 83 minima of charge +1, and the film gained under 0.05 eV at each.", "At 1 of these sites and saddles the modes failed, or didn't suit a minimum or a saddle, so the others' stand in.", "At 1 of the converged sites and tops the run in relaxed HSE06 failed or moved away, so the HSE06 single point stands in, plus the others' mean change on relaxing."], "run_times": ["rough r²SCAN relaxations of a search, in our DFT code, 89 runs (155 atoms): 28 to 253 s each on 4 vCPUs (AMD EPYC, Intel Xeon).", "rough r²SCAN searches for saddles, from guesses or nudged elastic bands, with their descents, in our DFT code, 358 runs (156 atoms): 61 to 2,294 s each on 4 vCPUs (AMD EPYC, Intel Xeon).", "rough r²SCAN nudged elastic bands with twice the images, and their saddles and descents, in our DFT code, 2 runs (156 atoms): 855 to 1,657 s each on 8 vCPUs (AMD EPYC).", "r²SCAN relaxation and single point, in our DFT code, 7 runs (156 atoms): 204 to 541 s each on 8 vCPUs (AMD EPYC, Intel Xeon).", "single points in HSE06, DD-PBE0, HISS, with the search for lower states, in our DFT code, 13 runs (156 atoms): 38 to 64 s each on one H100.", "HSE06 relaxation and single point, in our DFT code, 7 runs (156 atoms): 20 to 35 s each on one H100.", "the whole cell's rough r²SCAN force constants, by finite differences, in our DFT code, 13 runs (156 atoms): 105 to 152 s each on one H100.", "r²SCAN saddle search and single point, in our DFT code, 6 runs (156 atoms): 257 to 790 s each on 8 vCPUs (AMD EPYC, Intel Xeon).", "HSE06 saddle search and single point, in our DFT code, 5 runs (156 atoms): 28 to 36 s each on one H100.", "the molecule H₂ in each method, in our DFT code (2 atoms): 158 s on 8 vCPUs (AMD EPYC)."]}